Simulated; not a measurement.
{"formula": "IrCu4Zn4", "space_group": "I4/mmm", "property": "plasma frequency and Fermi velocity", "method": {"name": "r²SCAN", "program": "The DFT code and BoltzTraP2 26.3.1", "known_error": "In our tests on 28 metals, its plasma frequencies missed the measured ones by 13% in the median and were mostly too high, most of all in the magnets Fe and FeSn, at 1.7 and 2.6 times the measured."}, "notes": ["BoltzTraP2 interpolated the bands from 1170 irreducible k-points. The sums over the Fermi surface are at 300 K, without spin–orbit coupling. The plasma frequency is Drude's, unscreened. All electrons are taken to have one mean free path λ, which isn't calculated. Correlations that make electrons heavier are left out."], "structure": {"cell": {"a": 7.797, "c": 3.75}, "sites": [["Ir", "2a", 0, 0, 0], ["Cu", "8i", 0.3398, 0, 0], ["Zn", "8h", 0.3325, 0.3325, 0]], "relaxed_in": "r²SCAN", "starting_structure": "a calculated one from the Alexandria database"}, "values": {"plasma_frequency_eV": 5.8, "rms_fermi_velocity_1e5_m_per_s": 6.95, "resistivity_times_mean_free_path_1e-16_ohm_m2": 11.1, "lowest_plasma_frequency_eV": 5.1, "highest_plasma_frequency_eV": 7.0, "resistivity_times_mean_free_path_along_best_axis_1e-16_ohm_m2": 8.14, "resistivity_times_mean_free_path_along_worst_axis_1e-16_ohm_m2": 13.6}, "ground_state": {"method": "r²SCAN", "program": "dft", "energy_above_hull_meV_per_atom": 57, "magnetic_order": "none"}, "notes_on_the_results": {"notes": ["The plasma frequency is 5.10 eV in the ab plane and 7.00 along c, with a root mean square of 5.80. On their own k-mesh, these sums have 0.34 states per eV and atom at the Fermi level.", "The resistivity times λ is 13.6 × 10⁻¹⁶ Ω m² in the ab plane and 8.14 along c, with a harmonic mean of 11.1."]}, "run_times": {"this_property": ["r²SCAN single point with band energies (9 atoms, 375 k-points, bands at 78 k-points): 17 s on 4 vCPUs (AMD EPYC).", "r²SCAN single point with band energies, 6 runs (9 atoms, 375 k-points): from 10 s (bands at 210 k-points) to 21 s (bands at 1,170 k-points) on 16 vCPUs, summing to 83 s.", "BoltzTraP2, band interpolation and Boltzmann transport, 4 runs (9 atoms, 5 bands): from 13 s (78 irreducible k-points) to 21 s (1,170 irreducible k-points) on 4 vCPUs (AMD EPYC), summing to 62 s.", "Together these used 27 vCPU-minutes."]}}